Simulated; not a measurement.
{"formula": "Li3Ta12O31", "space_group": "Pm", "property": "plasma frequency and Fermi velocity", "method": {"name": "r²SCAN", "program": "The DFT code and BoltzTraP2 26.3.1", "known_error": "In our tests on 28 metals, its plasma frequencies missed the measured ones by 13% in the median and were mostly too high, most of all in the magnets Fe and FeSn, at 1.7 and 2.6 times the measured."}, "caution": "Some of these results are doubtful; see the notes after them.", "structure": {"cell": {"a": 8.974, "b": 3.874, "c": 16.893, "beta": 90.07}, "sites": [["Li", "1a", 0, 0, 0], ["Li", "1a", 0.0017, 0, 0.2299], ["Li", "1a", 0.3082, 0, 0.5029], ["Ta", "1b", 0.112, 0.5, 0.1146], ["Ta", "1b", 0.2027, 0.5, 0.6176], ["Ta", "1b", 0.3413, 0.5, 0.3054], ["Ta", "1b", 0.3431, 0.5, 0.923], ["Ta", "1b", 0.4766, 0.5, 0.114], ["Ta", "1b", 0.5514, 0.5, 0.4946], ["Ta", "1b", 0.5537, 0.5, 0.7327], ["Ta", "1b", 0.7576, 0.5, 0.2346], ["Ta", "1b", 0.758, 0.5, 0.9953], ["Ta", "1b", 0.8398, 0.5, 0.6141], ["Ta", "1b", 0.9689, 0.5, 0.4246], ["Ta", "1b", 0.9702, 0.5, 0.8072], ["O", "1a", 0.0947, 0, 0.1143], ["O", "1a", 0.2092, 0, 0.608], ["O", "1a", 0.3278, 0, 0.2984], ["O", "1a", 0.3429, 0, 0.9258], ["O", "1a", 0.4712, 0, 0.1133], ["O", "1a", 0.5323, 0, 0.4998], ["O", "1a", 0.7827, 0, 0.2303], ["O", "1a", 0.7823, 0, 0.9997], ["O", "1a", 0.8377, 0, 0.617], ["O", "1a", 0.9776, 0, 0.8023], ["O", "1a", 0.9833, 0, 0.4286], ["O", "1b", 0.0241, 0.5, 0.5416], ["O", "1b", 0.0274, 0.5, 0.6896], ["O", "1b", 0.1527, 0.5, 0.8701], ["O", "1b", 0.1561, 0.5, 0.3647], ["O", "1b", 0.2864, 0.5, 0.0391], ["O", "1b", 0.288, 0.5, 0.1869], ["O", "1b", 0.3352, 0.5, 0.5256], ["O", "1b", 0.353, 0.5, 0.6976], ["O", "1b", 0.4891, 0.5, 0.3865], ["O", "1b", 0.4933, 0.5, 0.8381], ["O", "1b", 0.5423, 0.5, 0.2338], ["O", "1b", 0.5428, 0.5, 0.9943], ["O", "1b", 0.6065, 0.5, 0.6163], ["O", "1b", 0.7055, 0.5, 0.1148], ["O", "1b", 0.7687, 0.5, 0.7346], ["O", "1b", 0.7693, 0.5, 0.4962], ["O", "1b", 0.8216, 0.5, 0.3426], ["O", "1b", 0.8211, 0.5, 0.8874], ["O", "1b", 0.9788, 0.5, 0.0252], ["O", "1b", 0.9794, 0.5, 0.204]], "relaxed_in": "r²SCAN", "starting_structure": "a calculated one from the Alexandria database"}, "values": {"plasma_frequency_eV": null, "rms_fermi_velocity_1e5_m_per_s": null, "resistivity_times_mean_free_path_1e-16_ohm_m2": null}, "ground_state": {"method": "r²SCAN", "program": "dft", "energy_above_hull_meV_per_atom": 61, "magnetic_order": "none"}, "notes_on_the_results": {"notes": ["BoltzTraP2 interpolated the bands from 261 irreducible k-points. The sums over the Fermi surface are at 300 K, without spin–orbit coupling. The plasma frequency is Drude's, unscreened. All electrons are taken to have one mean free path λ, which isn't calculated. Correlations that make electrons heavier are left out. The figures below failed a check, so they are only a guide, and aren't given as values.", "The plasma frequency is 2.09 eV along b, 0.01 along a and 0.00 along c, with a root mean square of 1.21. The root-mean-square velocity is 8.72 × 10⁵ m/s. On their own k-mesh, these sums have 0.009 states per eV and atom at the Fermi level.", "The resistivity times λ is 97.8 × 10⁻¹⁶ Ω m² along b, over 100000 along a and over 100000 along c, with a harmonic mean of 293. A product of over 999 isn't given as a value, since it is only rough, and the k-mesh's noise can make it far too low.", "With under 0.02 states per eV and atom at the Fermi level the sums are unsure, since the k-meshes may miss or misjudge such small pockets of carriers.", "A plasma frequency under 0.2 eV may be mostly the k-mesh's noise."]}, "run_times": {"this_property": ["r²SCAN single point with band energies, 5 runs (46 atoms, 84 k-points): from 71 s (bands at 46 k-points) to 3.9 min (bands at 320 k-points) on 16 vCPUs (AMD EPYC), summing to 14 min.", "BoltzTraP2, band interpolation and Boltzmann transport, 3 runs (46 atoms, 1 band): from 2 s (46 irreducible k-points) to 3 s (261 irreducible k-points) on 4 vCPUs (AMD EPYC), summing to 7 s.", "Together these used 3.7 vCPU-hours."]}}